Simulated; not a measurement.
{"formula": "Zr3Ni3As4", "space_group": "I-43d", "property": "relaxed structure and formation energy", "method": {"name": "r²SCAN", "program": "dft", "known_error": "On compounds other than oxides and halides in our tests, it missed measured formation enthalpies by 0.06 eV per atom and volumes by 1.6% on average. Its competing phases and elements may have used any of our builds. Put on one zero, their energies agreed within 0.13 meV per atom in nine of ten, but about one magnetic run in fifty ended in another state."}, "notes": ["A learned potential took the relaxation's first steps, and DFT finished it. No distortion of lower symmetry was looked for, except any that an order of spins or orbitals brings, so the crystal may be unstable against one.", "The hull is built from a list of measured and predicted phases of these elements, in the same method. Most of those were relaxed by a learned potential and then loosely by DFT, which in a few left the potential's cell as it was.", "In our tests the cohesive energies of 22 transition metals missed by 0.4 eV per atom on average, and a compound carries its elements' errors in proportion.", "The formation energy is relative to ω-Zr (lower in r²SCAN than its usual form), ferromagnetic fcc Ni and black As (not its usual form).", "Our list of phases has no other structure of this formula, so none was compared."], "values": {"formation_energy_eV_per_atom": -0.941, "energy_above_hull_meV_per_atom": 14, "cohesive_energy_eV_per_atom": 5.19, "band_gap_eV": 0.9, "gap_is_direct": false, "least_direct_gap_eV": 1.08, "density_g_per_cm3": 7.74, "volume_Å3_per_atom": 16.08, "magnetic_order": "none", "dimensions_of_bonding": 3, "is_polar": false, "nearest_neighbours_Å": {"Ni–As": 2.4, "Zr–Ni": 2.64}, "neighbours": {"Zr": "4 Ni at 2.64 Å and 8 As (4 at 2.96 and 4 at 3.02 Å)", "Ni": "4 As at 2.40 Å and 4 Zr at 2.64 Å", "As": "3 Ni at 2.40 Å and 6 Zr (3 at 2.96 and 3 at 3.02 Å)"}, "lowest_mixture_of_other_formulas": [{"formula": "Zr2Ni3As3", "space_group": "Pnma", "share_of_atoms": 0.8, "formation_energy_eV_per_atom": -0.861, "structure_is_from": "OQMD"}, {"formula": "ZrAs", "space_group": "P6_3/mmc", "share_of_atoms": 0.2, "formation_energy_eV_per_atom": -1.332, "structure_is_from": "the Materials Project"}], "energy_above_that_mixture_meV_per_atom": 14}, "structure": {"cell": {"a": 8.632}, "sites": [["Zr", "12a", 0.375, 0, 0.25], ["Ni", "12b", 0.875, 0, 0.25], ["As", "16c", 0.0799, 0.0799, 0.0799]], "relaxed_in": "r²SCAN", "before_relaxation": {"source": "a calculated one from the Open Quantum Materials Database", "space_group": "I-43d", "cell": {"a": 8.681}, "sites": [["Zr", "12a", 0.375, 0, 0.25], ["Ni", "12b", 0.875, 0, 0.25], ["As", "16c", 0.0816, 0.0816, 0.0816]]}}, "notes_on_the_results": {"notes": ["Through its 8 As, Zr shares faces with 8 Zr and 4 Ni, edges with 4 Zr and 2 Ni, and corners with 8 Zr and 8 Ni. Through its 4 As, Ni shares faces with 4 Zr, edges with 2 Zr, and corners with 8 Zr and 8 Ni (Ni–As–Ni 115°).", "The relaxed crystal is itself among the listed phases, one built by analogy with a form of Zr₃Ni₃Sb₄.", "No moments survive from a start with parallel spins.", "The band gap is indirect, from a point near k = (0.29, 0.29, 0) to Γ. At their nearest, the two edges' k-points lie 0.29 Å⁻¹ apart. The least direct gap lies at a point near k = (0.24, 0.05, 0). Here k is in the reciprocal axes of the conventional cell.", "At its size, the gap in r²SCAN is typically 20 to 40% too narrow, by our tests, and can be under half the real one."]}, "run_times": {"relaxation_and_ground_state": ["The learned potential PET-OMat, first guess at the structure, which DFT may not use (20 atoms): 10 s on 4 vCPUs (AMD EPYC).", "r²SCAN single point, 3 runs (20 atoms): from 17 s (5×5×5 k-mesh) to 23 s (6×6×6 k-mesh) on 4 vCPUs (AMD EPYC), summing to 61 s.", "r²SCAN relaxation (20 atoms, 4×4×4 k-mesh, 5 steps): 26 s on 4 vCPUs (AMD EPYC).", "r²SCAN single point with band energies, 2 runs (20 atoms, 5×5×5 k-mesh, bands at 33 k-points): 13 to 14 s each on 16 vCPUs (AMD EPYC).", "r²SCAN single point with band energies (20 atoms, 5×5×5 k-mesh, bands at 18 k-points): 36 s on 4 vCPUs (AMD EPYC).", "Together these used 16 vCPU-minutes."]}}